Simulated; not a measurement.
{"formula": "Lu2WO6", "space_group": "C2/c", "property": "orbital make-up of the electronic states", "method": {"name": "r²SCAN, with Löwdin's projections of the states", "program": "our DFT code", "known_error": "In our tests on 61 crystals, our DFT code and VASP agreed within 0.05 eV on a centre and 1 point on a share nine times in ten, but another choice of orbitals often changes a share by 10 to 60% of itself, and typically moves a centre by 0.1 eV, or by 0.3 for an early metal's d and 0.7 for a metal's p."}, "notes": ["Our DFT code projects the states on free atoms' orbitals, made orthogonal by Löwdin's method, and our own script averages over energy, so counts and shares are approximate.", "A shell's centre is the mean energy of the middle 80% of its filled states, over all its element's atoms, and its marks are the means around their 10% and 90% points. Its count includes its share of the bonds, so a formally empty shell has one too.", "What a shell has below the lowest energy that is counted, as in the 2s bands of N, O and F, is left out, so its count can be short.", "Energies are from the valence-band top, and states are counted down to −12 eV. A shell may have gaps between its marks, so its centre is a mean and needn't be a level. Weight in a distant band can pull a mark far out, and the centre too.", "The shares of the highest filled and the lowest empty state are means over any states that are degenerate with them. Those within 0.3 eV can differ, since a flatter band nearby can outweigh that state.", "The rest of the states lies in shells that aren't named, such as most elements' outer s, or in no orbital, as between the atoms. Most metals' empty p shells aren't projected on, so their neighbours' counts and shares take in part of that weight.", "The d shell of Lu is wide enough to take in part of the neighbours' states, so its weight in the filled states can be too high.", "r²SCAN puts Lu's filled 4f levels too high, so their centre is too shallow, and their share of the highest filled states can be too high.", "These states are calculated without spin–orbit coupling, which would split Lu 4f and W 5d.", "The remaining notes are on the crystal's structure and ground state.", "The gap in r²SCAN is typically 20 to 30% too narrow, by our tests."], "caution": "The crystal's structure or ground state is in some doubt; see the notes after the results.", "values": {"filled_shells": {"Lu 5d": {"electrons_per_atom": 1.1, "centre_eV": -3.46, "lower_mark_eV": -5.7, "upper_mark_eV": -1.3}, "Lu 4f": {"electrons_per_atom": 14.0, "centre_eV": -2.26, "lower_mark_eV": -3.0, "upper_mark_eV": -1.5}, "W 5d": {"electrons_per_atom": 3.1, "centre_eV": -5.32, "lower_mark_eV": -6.2, "upper_mark_eV": -3.4}, "O 2p": {"electrons_per_atom": 4.9, "centre_eV": -3.15, "lower_mark_eV": -5.6, "upper_mark_eV": -1.1}}, "shares_within_0.3_eV_of_the_valence_band_top_percent": {"O 2p": 77, "Lu 4f": 16, "Lu 5d": 4, "the rest": 2}, "shares_within_0.3_eV_of_the_conduction_band_bottom_percent": {"W 5d": 63, "O 2p": 26, "Lu 5d": 6, "the rest": 5}, "shares_of_the_highest_filled_state_percent": {"O 2p": 82, "Lu 4f": 13, "Lu 5d": 3, "the rest": 2}, "shares_of_the_lowest_empty_state_percent": {"W 5d": 62, "O 2p": 23, "Lu 5d": 11, "the rest": 3}}, "structure": {"cell": {"a": 16.077, "b": 10.866, "c": 5.262, "beta": 107.94}, "sites": [["Lu", "4e", 0, 0.1043, 0.25], ["Lu", "4e", 0, 0.6359, 0.25], ["Lu", "8f", 0.1688, 0.1154, 0.8791], ["W", "8f", 0.1541, 0.3562, 0.4334], ["O", "8f", 0.0788, 0.4685, 0.4839], ["O", "8f", 0.0737, 0.2345, 0.5743], ["O", "8f", 0.0913, 0.0193, 0.0785], ["O", "8f", 0.1044, 0.2811, 0.1131], ["O", "8f", 0.237, 0.4508, 0.3608], ["O", "8f", 0.2314, 0.2932, 0.7412]], "relaxed_in": "r²SCAN", "starting_structure": "a calculated one from the Alexandria database"}, "ground_state": {"method": "r²SCAN", "program": "our DFT code", "energy_above_hull_meV_per_atom": 23, "magnetic_order": "none"}, "notes_on_the_results": {"notes": ["The remaining notes are on the crystal's structure and ground state.", "The crystal lies 23 meV per atom above another structure of this formula, a measured one (COD 7712111) in space group P2/c."]}, "run_times": {"this_property": ["Our DFT code, r²SCAN single point with density of states (36 atoms, 45 k-points, 539-point k-mesh for the density of states): 2.3 min on 16 vCPUs (AMD EPYC)."]}}